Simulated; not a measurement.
{"formula": "Y7GeS5", "space_group": "Cmcm", "property": "band gap", "method": {"name": "HSE06, without phonons or spin–orbit coupling", "program": "dft", "known_error": "In our tests HSE06 closed several narrow gaps, of up to 0.3 eV, and an optical one of 0.75 eV. A zero can also be false where the real crystal has a lower symmetry."}, "notes": ["The calculation keeps the crystal's symmetry, so it could miss a gap that needs orbitals or charges to order, or atoms to pair."], "values": {"band_gap_eV": 0.0}, "structure": {"cell": {"a": 3.948, "b": 12.797, "c": 23.157}, "sites": [["Y", "4c", 0, 0.4667, 0.25], ["Y", "8f", 0, 0.0942, 0.6138], ["Y", "8f", 0, 0.185, 0.1777], ["Y", "8f", 0, 0.3614, 0.537], ["Ge", "4c", 0, 0.8029, 0.25], ["S", "4a", 0, 0, 0], ["S", "8f", 0, 0.2745, 0.0711], ["S", "8f", 0, 0.4533, 0.6419]], "relaxed_in": "r²SCAN", "starting_structure": "a calculated one from the Alexandria database"}, "ground_state": {"method": "r²SCAN", "program": "dft", "energy_above_hull_meV_per_atom": 20, "band_gap_eV": 0.0, "magnetic_order": "none"}, "run_times": {"this_property": ["HSE06 single point with band energies (26 atoms, 20 k-points, bands at 10 k-points): 33 s on 32 vCPUs (Intel Xeon)."]}}